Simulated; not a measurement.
{"formula": "BiSbO4", "space_group": "C2/c", "property": "point defect", "of": {"defect": "Sb on Bi's site"}, "method": {"name": "DD-RSH-CAM supercell at one k-point, with the atoms held where r²SCAN left them after a search in PBEsol, and corrected for its size", "program": "VASP 6.6.1, with our DFT code for the band gap and the permittivities, and pydefect 0.10.1 for the correction", "known_error": "This sort of defect wasn't checked systematically, but donors' levels deeper than 0.1 eV were 0.4 eV from measured ones on average, and anion vacancies' 0.2 eV."}, "notes": ["Charges from +2 to −2 were calculated, in a supercell of 60 atoms whose images lie 9.5 Å apart. There, at one mean-value k-point, away from Γ, VASP relaxed 16 defect structures with PBEsol, and then, with r²SCAN, the best at each charge that the defect held. A relaxation stops, often at its first step in the second functional, once it is predicted to gain under 4 meV more in the first or 8 meV in the second, and that gain is counted. One that runs out of steps may have up to 50 meV left. The size correction (after Kumagai and Oba) uses a static permittivity of 15 to 25 by axis.", "VASP then ran DD-RSH-CAM on four of the defect's structures and on the perfect cell, with the atoms held. Those are the states that were stable in r²SCAN or might become so, and the hybrid hasn't tested any other charge. The valence-band top is the perfect cell's highest level, moved by r²SCAN's step from its k-point to the true top, and the gap of 5.1 eV is DD-RSH-CAM's by our DFT code. These values leave out spin–orbit coupling, which narrows the ground state's gap by 0.19 eV. DD-RSH-CAM's share of exact exchange falls from 100% at short range to 20% at long range, which is the inverse of the crystal's electronic permittivity, and is half way between at 0.3 Å.", "An electron that might trap itself beside it wasn't sought. Only the nearest neighbours are listed, so longer bonds may be left out.", "The remaining notes are on the crystal's structure and ground state.", "With spin–orbit coupling a gap in r²SCAN is usually too narrow, so it needn't be nearer the real one than the gap without."], "caution": "Some of these results are doubtful; see the notes after them.", "values": {"host_band_gap_eV": 5.06, "stable_charges": [2, 1, 0], "transition_levels": [{"charges": "+2/+1", "above_valence_band_eV": 0.13, "below_conduction_band_eV": 4.93}, {"charges": "+1/0", "above_valence_band_eV": 1.24, "below_conduction_band_eV": 3.82}]}, "structure": {"cell": {"a": 12.056, "b": 4.917, "c": 5.507, "beta": 104.96}, "sites": [["Bi", "4e", 0, 0.2379, 0.25], ["Sb", "4c", 0.25, 0.25, 0], ["O", "8f", 0.0963, 0.0921, 0.9614], ["O", "8f", 0.1879, 0.4599, 0.6828]], "relaxed_in": "r²SCAN", "starting_structure": "a measured one from the Crystallography Open Database"}, "ground_state": {"method": "r²SCAN", "program": "our DFT code", "energy_above_hull_meV_per_atom": 0, "magnetic_order": "none"}, "notes_on_the_results": {"notes": ["As the Fermi level rises through the gap, the defect's charge goes from +2 to +1, then 0. (+2/+1) lies 0.13 eV above the valence-band top and 4.93 eV below the conduction-band bottom. (+1/0) lies 1.24 eV above the valence-band top and 3.82 eV below the conduction-band bottom. No negative state was found to be stable in the gap.", "Counting from the valence-band top, the study from r²SCAN's energies, in HSE06's gap of 4.3 eV, has (+2/+1) at 0.38 eV; (+1/0) at 0.92 eV. That puts (+2/+1) 3.92 eV and (+1/0) 3.37 eV below HSE06's conduction-band bottom.", "At a charge of 0, it has 4 O at 2.01 to 2.22 Å, where Bi had 4 O at 2.15 to 2.31 Å. At a charge of +1, with one unpaired electron and 67% of the atoms' spin on one Sb and two O, it has 4 O at 1.94 to 2.13 Å, where Bi had 4 O at 2.15 to 2.31 Å, and lies 0.3 Å off the site. At a charge of +2, it has 4 O at 1.93 to 2.10 Å, where Bi had 4 O at 2.15 to 2.31 Å, and lies 0.3 Å off the site.", "At a charge of +2, DD-RSH-CAM leaves a force of 2.5 eV/Å, net of any in the perfect cell, on an atom, so that state might gain up to some tenths of an eV by relaxing.", "That near the valence-band top, and at so high a charge, (+2/+1) may not lie in the gap at all, given the error of the correction for the cell's size.", "In the study in r²SCAN, the last hole at a charge of +2 is bound hardly more deeply, if at all, than one that traps itself in the perfect crystal, which gains 0.43 eV with its self-interaction avoided. So it may belong or pass to the host, and that charge may not be stable. In our tests on nine oxides of Zn, Cd or main-group metals, DD-RSH-CAM's gap was always wider than the measured one, by 0.7 eV on average. So this gap may be too wide, and levels may lie nearer one edge or both than is given.", "The remaining notes are on the crystal's structure and ground state.", "Without spin–orbit coupling, a wide gap in r²SCAN of an oxide of Bi is typically within about 10% of the measured edge of absorption."]}, "run_times": {"this_property": ["Our DFT code, r²SCAN DFPT permittivity and Born charges with their ground state (12 atoms, 60 k-points, further k-points of its own for the field's response): 13 s on 16 vCPUs (AMD EPYC).", "Our DFT code, RPA@r²SCAN dielectric matrix at one q-point with its ground state (12 atoms, 6 k-points, 658 empty bands, 150 eV screening cutoff): 13 s on 16 vCPUs (AMD EPYC).", "Our DFT code, DD-RSH-CAM single point (12 atoms, 48 k-points): 46 s on 16 vCPUs (AMD EPYC).", "Our DFT code, DD-RSH-CAM's screened stand-in single point with band energies (12 atoms, 48 k-points, bands at 1 k-point): 59 s on 16 vCPUs (AMD EPYC).", "Our DFT code, r²SCAN single point (12 atoms, 60 k-points): 7 s on 4 vCPUs (AMD EPYC).", "Our DFT code, HSE06 single point with band energies (12 atoms, 48 k-points, bands at 1 k-point): 37 s on 16 vCPUs (AMD EPYC).", "Our DFT code, r²SCAN single point with band energies (12 atoms, 120 k-points, bands at 4 k-points): 11 s on 4 vCPUs (AMD EPYC).", "Our DFT code, r²SCAN DFPT Γ-point phonons, permittivity and Born charges with their ground state (12 atoms, 60 k-points, further k-points of its own for the field's response): 15 s on 16 vCPUs (AMD EPYC).", "pydefect, finite-size charge corrections, 24 runs: 2 to 5 s each on 4 vCPUs (AMD EPYC), summing to 64 s.", "Its runs, timed or not, include those on the perfect crystal, and the semilocal search for the defect's structures."]}}